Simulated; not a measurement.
{"formula": "YCu6Ga4", "space_group": "P-6m2", "property": "electric field gradients and quadrupole couplings", "method": {"name": "r²SCAN", "program": "dft", "known_error": "In our tests on 74 crystals, 83 quadrupole couplings of various elements lay typically 10% from the measured ones, and within 25% four times in five, though small ones can be far off."}, "notes": ["The gradients are for atoms at rest. Vzz is the tensor's principal value of largest size. A coupling is the size of eQVzz/h, for the isotope's tabulated quadrupole moment Q (Stone, IAEA, INDC(NDS)-0833, 2021). A site's number counts its element's sites in the structure's order."], "caution": "Some of these results are doubtful; see the notes after them.", "structure": {"cell": {"a": 6.838, "c": 3.975}, "sites": [["Y", "1a", 0, 0, 0], ["Cu", "3j", 0.5398, 0.4602, 0], ["Cu", "3k", 0.2093, 0.7907, 0.5], ["Ga", "1c", "1/3", "2/3", 0], ["Ga", "3k", 0.8045, 0.1955, 0.5]], "relaxed_in": "r²SCAN", "starting_structure": "a calculated one from the Alexandria database"}, "values": {"sites": {"Y": {"Vzz_1e21_V_per_m2": -2.78, "asymmetry": 0.0}, "Cu1": {"Vzz_1e21_V_per_m2": 1.61, "asymmetry": 0.5, "Vzz_axis": "along c", "isotope": "63Cu", "quadrupole_coupling_size_MHz": 8.57, "highest_NQR_line_MHz": 4.46}, "Cu2": {"Vzz_1e21_V_per_m2": -3.03, "asymmetry": 0.17, "Vzz_axis": "at right angles to c", "isotope": "63Cu", "quadrupole_coupling_size_MHz": 16.1, "highest_NQR_line_MHz": 8.09}, "Ga1": {"Vzz_1e21_V_per_m2": -4.58, "asymmetry": 0.0, "isotope": "69Ga", "quadrupole_coupling_size_MHz": 19.0, "highest_NQR_line_MHz": 9.48}, "Ga2": {"Vzz_1e21_V_per_m2": 3.91, "asymmetry": 0.13, "isotope": "69Ga", "quadrupole_coupling_size_MHz": 16.2, "highest_NQR_line_MHz": 8.1}}}, "ground_state": {"method": "r²SCAN", "program": "dft", "energy_above_hull_meV_per_atom": 47, "magnetic_order": "none"}, "notes_on_the_results": {"notes": ["At Cu1, a coarser mesh of k-points changes the gradient by 6%.", "By Löwdin's projections, Cu1's d orbitals hold 9.71 electrons, and dxy + dx²−y² − (dxz + dyz)/2 − dz² is +0.02, with z along the axis of Vzz; Cu2's d orbitals hold 9.72 electrons, and dxy + dx²−y² − (dxz + dyz)/2 − dz² is +0.02, with z along the axis of Vzz. These counts move charge from anions to cations, so they compare only between sites with like neighbours, and to about 0.03 electron. A positive imbalance makes Vzz more positive, but uneven p orbitals, which aren't counted, often outweigh it.", "At Y, Ga1 and Ga2, a coarser mesh of k-points may change the gradient by up to a quarter, or by 0.04 × 10²¹ V/m² where it is small."]}, "run_times": {"this_property": ["r²SCAN single point with electric field gradients (11 atoms, 1,600 k-points): 22 s on 16 vCPUs (AMD EPYC).", "r²SCAN single point with electric field gradients (11 atoms, 832 k-points): 53 s on 4 vCPUs (AMD EPYC).", "r²SCAN single point (11 atoms, 832 k-points): 72 s on 4 vCPUs (AMD EPYC).", "Together these used 14 vCPU-minutes."]}}